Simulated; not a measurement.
{"formula": "Zr2AuZn2", "space_group": "P4/mbm", "property": "optical response and colour of a metal", "method": {"name": "r²SCAN", "program": "dft", "known_error": "In our tests on 21 metals, its reflectance near 633 nm missed the measured one by 4 percentage points in the median, but by 19 to 28 in copper, TiN and AuAl₂, and in an earlier test by 38 in VN."}, "notes": ["The spectrum is that of independent particles, without local fields or spin–orbit coupling. The free electrons' damping isn't calculated, but taken as 0.1 eV. The transitions between bands are smeared by 0.1 eV, and their lifetimes, which would smooth peaks and dips, are left out.", "A reflectance is a flat surface's at normal incidence, and the colour is that of its mirror reflection in daylight. They and ε are means over polarisations. The film is free-standing and has that mean ε, and the sunlight is AM1.5G. The sphere is far smaller than the wavelength, and a value for a range is a mean over photon energy.", "r²SCAN puts the filled d bands of Au too high, so any transitions from them begin too low, in a true metal by some tenths of an eV.", "The lowest plasmon is taken as the first energy at which ε₁ rises through zero with an ε₂ under 2, or under 5 if that zero is sharp. The strongest peak of energy loss can lie far higher. Over 8 eV ε₁ often grazes zero, so the plasmon can be many eV wide, and another zero could have counted. Its energy hasn't been tested against measurement."], "structure": {"cell": {"a": 6.713, "c": 4.001}, "sites": [["Zr", "4g", 0.1705, 0.6705, 0], ["Au", "2b", 0, 0, 0.5], ["Zn", "4h", 0.3705, 0.8705, 0.5]], "relaxed_in": "r²SCAN", "starting_structure": "a calculated one from the Open Quantum Materials Database"}, "values": {"unscreened_plasma_energy_of_free_electrons_eV": 2.78, "least_unscreened_plasma_energy_over_polarisations_eV": 2.18, "polarisation_of_plasmon_and_onset": "along c", "lowest_plasmon_eV": 14.96, "interband_onset_eV": null, "reflectance_percent": {"450 nm": 50, "550 nm": 53, "633 nm": 53, "650 nm": 53}, "permittivity_at_633_nm": {"ε1": 1.2, "ε2": 24}, "interband_ε2": {"0.5 eV": 42, "0.75 eV": 33, "1 eV": 28, "1.25 eV": 25, "1.5 eV": 24, "2 eV": 23, "3 eV": 10, "5 eV": 8.4}, "colour_CIELAB": {"L*": 78, "a*": 0, "b*": 3, "C*": 3}, "sunlight_absorbed_by_an_opaque_piece_percent": 46, "daylight_through_a_10_nm_film_percent": 24, "width_of_hyperbolic_range_eV": 0.0, "absorption_of_a_small_sphere_in_water_um2_per_um3": {"400 to 700 nm": 16, "700 to 1350 nm": 5.7}, "mean_interband_ε2_from_800_to_2500_nm": 29}, "ground_state": {"method": "r²SCAN", "program": "dft", "energy_above_hull_meV_per_atom": 20, "magnetic_order": "none"}, "notes_on_the_results": {"notes": ["The free electrons' plasma energy is 2.78 eV (2.2 across c and 3.7 along c). The plasmon is given for light polarised along c, where the crystal conducts best. That polarisation's ε₁ first rises through zero at 1.62 eV, but with an ε₂ of 12 that is too damped to count as a plasmon. The lowest zero that is sharp, or has little loss, is the plasmon at 14.96 eV.", "Up to 8 eV, the mean ε₂ of the transitions between bands has a local peak of 10 at 6.2 eV. For light polarised along c, the ε₂ of the transitions between bands is already over 1 at 0.3 eV, the lowest energy that is looked at, so no onset is given. A clear window, in which it stays under 1 just above the plasmon, is looked for only where the plasmon lies under 5 eV.", "At 633 nm, by axis, ε is −0.27 + 30i across c and 4.3 + 11i along c. Depending on the polarisation, it reflects 60% across c and 39% along c, a contrast of 21 points.", "The absorption of a small sphere of it in water has no strong, clear peak between 0.5 and 5 eV, but rises to 47 μm² per μm³ by 5 eV. The sphere's plasmon needs ε₁ near −3.5 and a small ε₂.", "From 4.37 eV to 6.12 eV, ε₁ is negative for one polarisation and positive for another, and that is the widest of several such stretches. But to count as hyperbolic it has to be larger in size than ε₂ in both, and no such range is 0.05 eV wide. Within that stretch it comes nearest at 4.79 eV, where ε is 2.6 + 7.5i across c and −2.9 + 8.5i along c."]}, "run_times": {"this_property": ["r²SCAN single point with independent-particle optics (10 atoms, 350 k-points, 175-point k-mesh for the optics, 142 bands, k·p interpolation between the k-points): 1.8 min on 4 vCPUs (Intel Xeon)."]}}